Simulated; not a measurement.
{"step": "CH3NH2* → CH2NH2* + H*", "face": "Ru(10-11)", "about": "Part of a network of reactions for the thermal atomic layer deposition of Ru on itself. The slab was cut from the crystal at rev-vdW-DF2's lattice (a = 2.711, c = 4.276 Å), and is 6.5 Å thick, with its lowest 50% of atoms held. In rev-vdW-DF2 its surface energy is 10% above that of the lowest face that was tried, (0001). In rev-vdW-DF2's tests of this slab with Cl, CO and an adatom, a finer k-mesh than the energies' moved an energy of adsorption by up to 0.02 eV (1.0%), a wider cell (where the site was the same) by 0.008 eV (0.4%), and more held layers by 0.09 eV (4.8%), where the percentages are of those energies' mean size.", "method": "Plane-wave PAW DFT in our DFT code. rev-vdW-DF2 made the structures and vibrations, from starts that learned potentials proposed, and r²SCAN+rVV10, optB88-vdW and RPBE are single points on those structures. optB88-vdW is close kin to rev-vdW-DF2, so their agreement shows little, and RPBE has no dispersion, so it binds large fragments too weakly. A star marks what is adsorbed. Each fragment is alone in its cell on a clean face, where a film that grows is crowded and rough. Energies are electronic, with no zero-point energy unless they say so. The slab is Ru56, with its lowest 28 atoms held, in a cell of 0.93 nm² by 22.5 Å, with a dipole correction. Its k-mesh is 2×2 shifted for structures and 3×3 for energies, which are extrapolated from a Gaussian smearing of 0.2 eV. Each energy had a search for lower electronic states. rev-vdW-DF2's also tested for a magnet, and the other methods have spin only where it found one. Wavenumbers are with the slab held still, so by the reduced mass the stretch of a bond to one of its atoms is too low, by up to about half where that atom is much the lighter. Reactants and products are each at their lowest found, and apart, from runs that aren't among those timed here. Free molecules and solids were relaxed in rev-vdW-DF2 too, in cells and meshes of their own, and each method has one cutoff for them and the slab. Atoms count as bonded within 1.22 times the sum of their covalent radii plus 0.1 Å, and hollows of different stacking aren't told apart.", "search": "The learned potential PET-MAD began 18 scans and 40 guesses with the bonds half made, and refined the lowest, which it also tried at 24 other places. Another learned potential climbed from 32 copies of the lowest tops. DFT tried 3 of the lowest paths, and a lower one may exist. Moves between sites and conformers are taken to be faster than the step. One calculator jumped between all these structures, which is the likely cause of any warning on its trajectory's energy.", "known_errors": ["Against 15 barriers of small molecules on Ru, Rh, Ir and NiAl, derived from measurements (three are those of functionals that match molecular beams, one of them RPBE), the mean absolute error was 0.41 eV (46% of the mean size) in rev-vdW-DF2, 0.50 (55%) in r²SCAN+rVV10, 0.35 (39%) in optB88-vdW and 0.16 (18%) in RPBE. On average rev-vdW-DF2 put the 7 from the gas 0.56 eV (77%) too low, the 5 splittings on the surface 0.29 eV (31%) too low and the 3 recombinations 0.28 eV (22%) too high. In rev-vdW-DF2, 29 differences between them of over 0.2 eV (0.87 on average) were 58% off, and 86% had the right sign. So rev-vdW-DF2 missed our pass mark (0.2 eV and 25%, with differences under 50% off and 85% right in sign). RPBE met it. Trends between faces are barely tested. No measured case had a halogen, a precursor or a large ligand, or was on Mo or a silicide.", "A random 162 steps were searched again on PET-MAD alone, about three times as hard and from another seed. In rev-vdW-DF2 its top was over 0.1 eV lower (about 14% of a typical barrier) in 24, and that much higher in 11. Only 10 of the lower ones were converged saddles that lead to the products, and those were at most 0.5 eV lower.", "As a test of the program alone, VASP made r²SCAN+rVV10 single points on the same structures for 1099 steps of smaller fragments without spin. Its barriers differed from our DFT code's by a mean 0.004 eV (0.6% of their mean size), and by at most 0.03."], "outcome": "The top is a saddle that was converged on DFT's forces, with a negative curvature along its mode. DFT relaxations from its two sides gave the structures before and after it. Those could stop at 0.05 eV/Å, so either may be a shelf and no true minimum.", "top_above_the_reactants_eV": {"rev-vdW-DF2": 0.58, "r²SCAN+rVV10": 0.58, "optB88-vdW": 0.68, "RPBE": 0.79, "range": "0.21 eV, 32% of their mean size (0.10 eV without RPBE)"}, "top_above_the_free_molecule_eV": {"rev-vdW-DF2": -0.84, "r²SCAN+rVV10": -0.98, "optB88-vdW": -0.76, "RPBE": 0.05, "range": "1.03 eV, 157% of their mean size (0.22 eV without RPBE)", "signs": "differ, but only by RPBE's"}, "reaction_energy_eV": {"rev-vdW-DF2": -0.4, "r²SCAN+rVV10": -0.54, "optB88-vdW": -0.23, "RPBE": -0.04, "range": "0.50 eV, 165% of their mean size (0.31 eV without RPBE)", "signs": "agree"}, "rates": {"about": "By transition-state theory, at kT/h over the highest in free energy of the top and the two sides, with no tunnelling, diffusion or count of equivalent paths. Where two fragments meet, a constant is per site, and is to be multiplied by both coverages. The adsorbate's atoms vibrate harmonically on a rigid slab, with imaginary modes and those under 50 cm⁻¹ raised to that, which understates the entropy of what is loosely bound.", "°C": [200, 300, 400], "forward": {"rev-vdW-DF2_zero_point_change_to_the_top_eV": -0.16, "rev-vdW-DF2_prefactor_over_the_top_at_300_°C_per_s": "8.2e+11", "log10_rate_constant_per_s": {"rev-vdW-DF2": [7.4, 8.2, 8.8], "r²SCAN+rVV10": [7.4, 8.2, 8.8], "optB88-vdW": [6.4, 7.4, 8.1], "RPBE": [5.2, 6.4, 7.3], "range": [2.2, 1.8, 1.5], "range_without_RPBE": [1.0, 0.8, 0.7]}}, "backward": {"rev-vdW-DF2_zero_point_change_to_the_top_eV": 0.02, "rev-vdW-DF2_prefactor_over_the_top_at_300_°C_per_s": "2.1e+13", "log10_rate_constant_per_s": {"rev-vdW-DF2": [2.6, 4.5, 5.9], "r²SCAN+rVV10": [1.1, 3.3, 4.9], "optB88-vdW": [3.4, 5.1, 6.4], "RPBE": [4.2, 5.8, 7.0], "range": [3.1, 2.5, 2.1], "range_without_RPBE": [2.3, 1.8, 1.5]}}, "from_the_gas": {"about": "Of an ideal gas that is trapped at every collision, and then either leaves or takes this step, on 15 sites a nm².", "collisions_per_site_and_s_at_10_Pa": [14000.0, 13000.0, 12000.0], "log10_chance_per_collision": {"rev-vdW-DF2": [0.0, 0.0, 0.0], "r²SCAN+rVV10": [0.0, 0.0, 0.0], "optB88-vdW": [0.0, 0.0, 0.0], "RPBE": [-4.3, -4.2, -4.1], "range": [4.3, 4.2, 4.1], "range_without_RPBE": [0.0, 0.0, 0.0]}}}, "in_rev-vdW-DF2": {"apart": {"CH3NH2*": "N to 1 Ru", "CH2NH2*": "C to 2 Ru; H to 1 Ru; N to 1 Ru", "H*": "H to 3 Ru"}, "along_the_path": {"before": {"eV_against_the_top_on_the_structures_mesh": -0.58, "parting_C1–H2_Å": 1.1, "bonded": "N to 1 Ru"}, "top": {"eV_against_the_top_on_the_structures_mesh": 0.0, "parting_C1–H2_Å": 1.48, "bonded": "C to 1 Ru; H to 1 Ru; N to 1 Ru"}, "after": {"eV_against_the_top_on_the_structures_mesh": -0.88, "parting_C1–H2_Å": 2.79, "bonded": "C to 2 Ru; H to 2 Ru; H to 1 Ru; N to 1 Ru"}}, "at_the_top": {"bonds_to_the_slab_Å": {"C1–Ru(s)": [2.29], "H2–Ru(s)": [1.72], "N5–Ru(s)": [2.19]}, "own_bonds_Å": {"C1–H3": 1.1, "C1–H4": 1.1, "C1–N5": 1.48, "N5–H6": 1.02, "N5–H7": 1.02}, "bader_charge_e": -0.01, "bader_charges_e": {"C1": 0.14, "H2": -0.03, "H3": 0.06, "H4": 0.04, "N5": -0.99, "H6": 0.38, "H7": 0.39}, "work_function_eV": {"clean": 5.2, "with_it": 4.09}, "d_band_centre_of_the_bonded_atoms_when_clean_eV": -1.37, "largest_move_of_a_slab_atom_Å": 0.09, "wavenumbers_cm-1": "986i 91 135 175 352 410 514 640 741 937 986 1006 1147 1259 1397 1552 1709 2957 3017 3337 3419", "structure_Å": "C1 0.00 0.00 2.25; H2 1.00 0.50 1.29; H3 -1.02 0.34 2.44; H4 0.66 0.39 3.04; N5 0.05 -1.47 2.16; H6 0.95 -1.85 2.47; H7 -0.70 -1.91 2.70; Ru(s) -0.21 0.70 0.08; Ru(s) -0.20 -2.04 0.06"}}, "notes": ["No barrier was sought between the gas and its adsorbed state."], "run_times": ["a search for a fragment's poses with the learned potential PET-MAD (63 atoms): 154 s on 16 vCPUs (AMD EPYC).", "a search for a step's saddles with the learned potential PET-MAD (63 atoms): 606 s on 16 vCPUs (Intel Xeon).", "rev-vdW-DF2 search for a saddle and its ends in our DFT code, with the learned potential PET-MAD choosing the steps (63 atoms): 1,450 s on 16 vCPUs (Intel Xeon).", "rev-vdW-DF2 relaxation of a slab in our DFT code (56 atoms): 27 s on 16 vCPUs (AMD EPYC).", "rev-vdW-DF2 single point on a slab in our DFT code, with a search for lower electronic states, 3 runs (56 to 63 atoms): 19 to 295 s each on 16 vCPUs (AMD EPYC, Intel Xeon).", "r²SCAN+rVV10 single point on a slab in our DFT code, with a search for lower electronic states, 2 runs (56 to 63 atoms): 133 to 134 s each on 16 vCPUs (AMD EPYC, Intel Xeon).", "optB88-vdW single point on a slab in our DFT code, with a search for lower electronic states, 2 runs (56 to 63 atoms): 32 to 45 s each on 16 vCPUs (AMD EPYC).", "RPBE single point on a slab in our DFT code, with a search for lower electronic states, 2 runs (56 to 63 atoms): 65 to 139 s each on 16 vCPUs (Intel Xeon).", "searches for saddles and their ends with a learned potential, and not DFT (63 atoms): 14 s on one shared H100.", "rev-vdW-DF2 force constants of an adsorbate by finite differences in our DFT code, 2 runs (63 atoms): 217 to 313 s each on 16 vCPUs (AMD EPYC, Intel Xeon)."]}